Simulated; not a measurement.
{"formula": "Sr2Ir3CuSb4", "space_group": "P-4m2", "property": "relaxed structure and formation energy", "method": {"name": "r²SCAN", "program": "our DFT code", "known_error": "On compounds other than oxides and halides in our tests, it missed measured formation enthalpies by 0.06 eV per atom and volumes by 1.6% on average. Its competing phases and elements may have used any of our builds. Put on one zero, their energies agreed within 0.13 meV per atom in nine of ten, but about one magnetic run in fifty ended in another state."}, "notes": ["A learned potential took the relaxation's first steps, and DFT finished it. No distortion of lower symmetry was looked for, except any that an order of spins or orbitals brings, so the crystal may be unstable against one.", "The values with spin–orbit coupling rest on a further run, with no atom moved. All the others leave it out. In our tests on six compounds, our DFT code and VASP differed by 0.01 eV per atom on average in the coupling's effect on the formation energy.", "The hull is built from a list of measured and predicted phases of these elements, in the same method. Most of those were relaxed by a learned potential and then loosely by DFT, which in a few left the potential's cell as it was.", "In our tests the cohesive energies of 22 transition metals missed by 0.4 eV per atom on average, and a compound carries its elements' errors in proportion.", "The states at the Fermi level are averaged over about 0.1 eV.", "A label such as Ir1 counts that element's sites, in the structure's order.", "The formation energy is relative to fcc Sr (ferromagnetic in r²SCAN, unlike the real metal; the moments lower that metal by about 8 meV per Sr atom), fcc Ir, fcc Cu and rhombohedral Sb.", "Our list of phases has no other structure of this formula, so none was compared."], "structure": {"cell": {"a": 4.634, "c": 10.397}, "sites": [["Sr", "2g", 0, 0.5, 0.2465], ["Ir", "1a", 0, 0, 0], ["Ir", "2g", 0, 0.5, 0.6197], ["Cu", "1b", 0.5, 0.5, 0], ["Sb", "1c", 0.5, 0.5, 0.5], ["Sb", "1d", 0, 0, 0.5], ["Sb", "2g", 0, 0.5, 0.8727]], "relaxed_in": "r²SCAN", "before_relaxation": {"source": "a calculated one from the Alexandria database", "space_group": "P-4m2", "cell": {"a": 4.645, "c": 10.567}, "sites": [["Sr", "2g", 0, 0.5, 0.2444], ["Ir", "1a", 0, 0, 0], ["Ir", "2g", 0, 0.5, 0.6211], ["Cu", "1b", 0.5, 0.5, 0], ["Sb", "1c", 0.5, 0.5, 0.5], ["Sb", "1d", 0, 0, 0.5], ["Sb", "2g", 0, 0.5, 0.8717]]}}, "values": {"formation_energy_eV_per_atom": -0.556, "energy_above_hull_meV_per_atom": 62, "cohesive_energy_eV_per_atom": 4.46, "band_gap_eV": 0.0, "states_at_fermi_level_per_eV_per_atom": 0.46, "unenhanced_sommerfeld_coefficient_mJ_per_K2_per_mol_of_atoms": 1.09, "density_g_per_cm3": 9.69, "volume_Å3_per_atom": 22.33, "magnetic_order": "none", "formation_energy_with_spin_orbit_eV_per_atom": -0.541, "band_gap_with_spin_orbit_eV": 0.0, "states_at_fermi_level_with_spin_orbit_per_eV_per_atom": 0.48, "dimensions_of_bonding": 3, "is_polar": false, "nearest_neighbours_Å": {"Ir–Sb": 2.63, "Cu–Sb": 2.67, "Sr–Ir": 3.45}, "neighbours": {"Sr": "6 Ir (2 at 3.45 and 4 at 3.56 Å), 2 Cu at 3.45 Å and 8 Sb (4 at 3.50 and 4 at 3.51 Å) [1 more Sb at 3.89 Å]", "Ir1": "4 Sb at 2.67 Å, 4 Cu at 3.28 Å and 4 Sr at 3.45 Å", "Ir2": "5 Sb at 2.63 Å and 4 Sr at 3.56 Å", "Cu": "4 Sb at 2.67 Å, 4 Ir at 3.28 Å and 4 Sr at 3.45 Å", "Sb1 and Sb2": "4 Ir at 2.63 Å, 4 Sb at 3.28 Å and 4 Sr at 3.51 Å", "Sb3": "3 Ir (1 at 2.63 and 2 at 2.67 Å), 2 Cu at 2.67 Å and 4 Sr at 3.50 Å [1 more Sr at 3.89 Å]"}, "lowest_mixture_of_other_formulas": [{"formula": "IrSb2", "space_group": "P2_1/c", "share_of_atoms": 0.33, "formation_energy_eV_per_atom": -0.434, "structure_is_from": "the Materials Project"}, {"formula": "SrCuSb", "space_group": "P6_3/mmc", "share_of_atoms": 0.3, "formation_energy_eV_per_atom": -0.835, "structure_is_from": "the Materials Project"}, {"formula": "Ir", "share_of_atoms": 0.19}, {"formula": "Sr5Sb4", "space_group": "Cmce", "share_of_atoms": 0.18, "formation_energy_eV_per_atom": -1.251, "structure_is_by_analogy": true}], "energy_above_that_mixture_meV_per_atom": 62}, "notes_on_the_results": {"notes": ["No lower state came from starting with parallel or opposed spins."]}, "run_times": {"relaxation_and_ground_state": ["The learned potential PET-MAD, first guess at the structure, which DFT may not use (10 atoms): 15 s on 4 vCPUs (AMD EPYC).", "Our DFT code, r²SCAN single point, 8 runs: from 12 s (10 atoms, 144 k-points, light settings) to 61 s (20 atoms, 72 k-points, spin-polarised, light settings) on 4 vCPUs (AMD EPYC), summing to 3.9 min.", "Our DFT code, r²SCAN single point (20 atoms, 72 k-points, spin-polarised, light settings): 20 s on 16 vCPUs (AMD EPYC).", "Our DFT code, r²SCAN relaxation (10 atoms, 192 k-points, 5 steps): 11 s on 16 vCPUs (AMD EPYC).", "Our DFT code, r²SCAN single point with band energies (10 atoms, 196 k-points, bands at 121 k-points): 19 s on 16 vCPUs (AMD EPYC).", "Our DFT code, r²SCAN single point with density of states (10 atoms, 147 k-points, 1,176-point k-mesh for the density of states): 18 s on 16 vCPUs (AMD EPYC).", "Our DFT code, r²SCAN+SOC single point with density of states (10 atoms, 147 k-points, 1,176-point k-mesh for the density of states): 45 s on 16 vCPUs (AMD EPYC).", "Together these used 47 vCPU-minutes."]}}